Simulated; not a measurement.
{"formula": "Zn2Ge3O8", "space_group": "C2/m", "property": "relaxed structure and formation energy", "method": {"name": "r²SCAN", "program": "dft", "known_error": "On oxides and halides in our tests, it missed measured formation enthalpies by 0.07 eV per atom and volumes by 1% on average. Its competing phases and elements may have used any of our builds. Put on one zero, their energies agreed within 0.13 meV per atom in nine of ten, but about one magnetic run in fifty ended in another state."}, "notes": ["A learned potential took the relaxation's first steps, and DFT finished it. No distortion of lower symmetry was looked for, except any that an order of spins or orbitals brings, so the crystal may be unstable against one.", "The hull is built from a list of measured and predicted phases of these elements, in the same method. Most of those were relaxed by a learned potential and then loosely by DFT, which in a few left the potential's cell as it was.", "A label such as Ge1 counts that element's sites, in the structure's order.", "The formation energy is relative to hcp Zn, diamond Ge and O₂ molecules.", "The gap in r²SCAN is typically 20 to 30% too narrow, by our tests."], "structure": {"cell": {"a": 9.794, "b": 5.693, "c": 4.926, "beta": 101.47}, "sites": [["Zn", "4i", 0.2929, 0, 0.9027], ["Ge", "2a", 0, 0, 0], ["Ge", "4h", 0, 0.2578, 0.5], ["O", "4i", 0.0993, 0, 0.3664], ["O", "4i", 0.3944, 0, 0.6006], ["O", "8j", 0.1137, 0.2261, 0.8645]], "relaxed_in": "r²SCAN", "before_relaxation": {"source": "a calculated one from the Alexandria database", "space_group": "C2/m", "cell": {"a": 9.953, "b": 5.781, "c": 5.009, "beta": 101.48}, "sites": [["Zn", "4i", 0.2937, 0, 0.903], ["Ge", "2a", 0, 0, 0], ["Ge", "4h", 0, 0.2578, 0.5], ["O", "4i", 0.099, 0, 0.3659], ["O", "4i", 0.3945, 0, 0.5997], ["O", "8j", 0.1143, 0.2256, 0.8648]]}}, "values": {"formation_energy_eV_per_atom": -1.749, "energy_above_hull_meV_per_atom": 34, "cohesive_energy_eV_per_atom": 4.62, "band_gap_eV": 2.91, "gap_is_direct": false, "least_direct_gap_eV": 2.94, "density_g_per_cm3": 5.88, "volume_Å3_per_atom": 10.35, "magnetic_order": "none", "dimensions_of_bonding": 3, "is_polar": false, "nearest_neighbours_Å": {"Ge–O": 1.85, "Zn–O": 1.95}, "neighbours": {"Zn": "5 O (1 at 1.95, 2 at 2.04 and 2 at 2.15 Å) [distorted ZnO₅ square pyramid]", "Ge1": "6 O (2 at 1.87 and 4 at 1.91 Å) [GeO₆ octahedron, angles 84 to 96°]", "Ge2": "6 O (2 at 1.85, 2 at 1.92 and 2 at 1.95 Å) [GeO₆ octahedron, angles 81 to 97°]", "O1": "3 Ge (1 at 1.87 and 2 at 1.95 Å)", "O2": "2 Ge at 1.85 Å and 1 Zn at 1.95 Å", "O3": "2 Ge at 1.91 and 1.92 Å and 2 Zn at 2.04 and 2.15 Å"}, "shortest_distances_of_other_pairs_Å": {"Ge–Ge": 2.76, "Zn–Ge": 3.0, "Zn–Zn": 3.17}, "lowest_mixture_of_other_formulas": [{"formula": "Zn2GeO4", "space_group": "P4_122", "share_of_atoms": 0.538, "formation_energy_eV_per_atom": -1.753, "structure_is_from": "Alexandria"}, {"formula": "GeO2", "space_group": "P4_2/mnm", "share_of_atoms": 0.462, "formation_energy_eV_per_atom": -1.818, "structure_is_from": "the Materials Project"}], "energy_above_that_mixture_meV_per_atom": 34}, "measured": ["Measured on Ge3Zn2O8 (ordered spinel, P4332): density 5.72 g/cm³ (X-ray density).", "Measured on Zn2Ge3O8 (P4332): volume 10.65 Å³/atom (diffraction)."], "notes_on_the_results": {"notes": ["Through its 5 O, Zn shares edges with 2 Zn and 1 Ge, and corners with 8 Ge. Through its 6 O, Ge1 shares edges with 2 Zn and 4 Ge, and corners with 4 Zn. Through its 6 O, Ge2 shares edges with 4 Ge, and corners with 6 Zn.", "Another structure of this formula, one from the Materials Project in space group P4_332, lies 28 meV per atom below the crystal. That structure has a formation energy of −1.778 eV per atom and 10.7 Å³ per atom, and is listed with 52 atoms in its primitive cell. On its own mesh of k-points, that structure's gap is 3.4 eV in r²SCAN. The Materials Project or the COD lists a sample in that space group.", "The Zn₂GeO₄ in the mixture lies 8 meV per atom below a measured form, which is in space group R-3 (COD 9014631).", "No moments survive from a start with parallel spins.", "The band gap is indirect, from the zone-boundary point k = (0, 0, 0.5) to Γ. The least direct gap lies at Γ. Here k is in the reciprocal axes of the conventional cell."]}, "run_times": {"relaxation_and_ground_state": ["The learned potential PET-MAD, first guess at the structure, which DFT may not use (13 atoms): 15 s on 4 vCPUs (AMD EPYC).", "r²SCAN single point, 2 runs (13 atoms): 11 s (64 k-points, spin-polarised) and 17 s (288 k-points) on 4 vCPUs (AMD EPYC).", "r²SCAN relaxation (13 atoms, 64 k-points, 4 steps): 13 s on 4 vCPUs (AMD EPYC).", "r²SCAN single point with band energies (13 atoms, 64 k-points, bands at 133 k-points): 8 s on 16 vCPUs (AMD EPYC).", "r²SCAN single point with band energies (13 atoms, 64 k-points, bands at 21 k-points): 9 s on 4 vCPUs (AMD EPYC).", "Together these used 6.5 vCPU-minutes."]}}